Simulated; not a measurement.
{"formula": "Mn2VGa", "space_group": "Fm-3m", "property": "relaxed structure and ground state", "method": {"name": "revPBE+D3", "program": "dft", "in_general": "The crystal is relaxed with density functional theory in a plane-wave PAW code, using revPBE+D3, with spin. That is revPBE, a GGA functional, with the D3(BJ) correction for dispersion forces. DFT starts from a learned potential's guess (PET-MAD or PET-OMat) where that lies near the starting structure, and from the starting structure too where the guess goes far. A few collinear magnetic orders are tried wherever a moment survives, and the relaxation keeps the starting symmetry unless such an order lowers it. All this is at 0 K, for perfectly ordered crystals, without zero-point energy, spin–orbit coupling or a Hubbard U."}, "values": {"volume_Å3_per_atom": 11.78, "density_g_per_cm3": 8.12, "formation_energy_eV_per_atom": -0.287, "band_gap_eV": 0.0, "magnetic_order": "ferrimagnetic", "net_spin_moment_μB_per_formula_unit": 1.96, "largest_atomic_spin_moment_μB": 1.34}, "structure": {"cell": {"a": 5.734}, "sites": [["Mn", "8c", 0.25, 0.25, 0.25], ["V", "4a", 0, 0, 0], ["Ga", "4b", 0.5, 0.5, 0.5]], "relaxed_in": "revPBE+D3", "starting_structure": "a calculated one from the Materials Project", "before_relaxation": {"space_group": "Fm-3m", "cell": {"a": 6.058}, "sites": [["Mn", "8c", 0.25, 0.25, 0.25], ["V", "4a", 0, 0, 0], ["Ga", "4b", 0.5, 0.5, 0.5]]}}, "notes_on_the_results": {"notes": ["Relaxed Mn₂VGa: space group Fm-3m, 4 atoms in the primitive cell, 11.78 Å³ per atom, 8.12 g/cm³", "Neighbours: Mn has 4 V at 2.48 Å, 4 Ga at 2.48 Å and 6 Mn at 2.87 Å. V has 8 Mn at 2.48 Å and 6 Ga at 2.87 Å. Ga has 8 Mn at 2.48 Å and 6 V at 2.87 Å.", "Formation energy: −0.287 eV per atom, from antiferromagnetic γ-Mn (space group I4/mmm, not its usual form), bcc V (space group Im-3m) and α-Ga (space group Cmce).", "Magnetism: ferrimagnetic, with a net moment of 1.96 μB per formula unit (μ₀M = 0.484 T). Spins are opposed in all of the Mn–V pairs at 2.48 Å and in none of the Mn–Mn pairs at 2.87 Å. The moments within atomic spheres, whose radii are about 0.4 of each atom's shortest bond and so grow with it, are Mn 1.34, V −0.70 μB.", "This is the lowest state found from 14 collinear starts. On the structure relaxed from parallel spins, rougher runs with fewer k-points give the states these energies in meV per Mn or V atom, by the share of pairs that are opposed: this order (all of Mn–V at 2.48 Å and none of Mn–Mn at 2.87 Å), 0; 3/4 of Mn–V at 2.48 Å and half of Mn–Mn at 2.87 Å (0.3 μB on V), +48; 2/3 of Mn–Mn at 2.87 Å (1.0 μB on Mn and no moment on V), +55. Some spins of a parallel start turned over by themselves, so there is no relaxed parallel state to compare with. The list leaves out the state without moments, which lies at +77.", "Band gap (revPBE+D3): none, so it is a metal. The density of states at the Fermi level, averaged over about 0.1 eV, is 0.78 per eV per atom. Its spin polarisation is 92%, in favour of the minority spin. It isn't a half-metal: the majority spin has a gap of 0.15 eV, but the Fermi level lies 0.30 eV below it."]}, "run_times": {"this_calculation": ["revPBE+D3 single point, 8 runs (spin-polarised): from 3 s (4 atoms, 6×6×6 k-mesh) to 28 s (4 atoms, 9×9×9 k-mesh, light settings) on 4 vCPUs (Intel Xeon), summing to 2.4 min.", "revPBE+D3 single point (8 atoms, 432 k-points, spin-polarised, light settings): 14 s on 16 vCPUs (AMD EPYC).", "revPBE+D3 relaxation, 3 runs (spin-polarised): from 8 s (4 atoms, 9×9×9 k-mesh, 5 steps) to 20 s (8 atoms, 392 k-points, 6 steps) on 4 vCPUs (Intel Xeon), summing to 42 s.", "revPBE+D3 single point, 12 runs: from 5 s (4 atoms, 9×9×9 k-mesh, light settings) to 31 s (8 atoms, 432 k-points, spin-polarised, light settings) on 4 vCPUs, summing to 2.3 min.", "revPBE+D3 single point with band energies, 3 runs (4 atoms, 16×16×16 k-mesh, spin-polarised): from 8 s (bands at 5 k-points) to 11 s (bands at 145 k-points) on 4 vCPUs, summing to 28 s.", "s-dftd3, D3 dispersion energies at several volumes (4 atoms): 2 s on 4 vCPUs (Intel Xeon).", "Together these used 28 vCPU-minutes."]}}